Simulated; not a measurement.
{"material": "amorphous Ga₅₂Ge₂₈Si₂₀ oxide", "nominal_atomic_percent": {"Ga": 18.98, "Ge": 10.22, "O": 63.5, "Si": 7.3}, "how_its_cells_were_made": "The learned potential PET-MAD-S 1.6 cooled 6 melts of about 100 atoms (starting temperature 3700 to 4300 K) at 81 to 94 K/ps, with its pressure corrected to DFT's, to 45% of their starting temperature, and then to 300 K in a few ps. VASP, in r²SCAN+rVV10 without spin, then relaxed each glass's atoms and volume at 0 K. Springs kept the hot anions from pairing. So fast a quench leaves more disorder than a real glass has, and the composition may really crystallise or unmix.", "cell": "Number 1 of 6. One cell's values scatter about the glass's.", "atoms_in_the_cell": {"Ga": 18, "Ge": 10, "O": 61, "Si": 7}, "structure": {"method": "A learned potential's quench, last relaxed in r²SCAN+rVV10 by our DFT code.", "cubic_cell_side_angstrom": 10.94, "positions_angstrom": {"Ga": [[1.79, 2.67, 9.43], [7.97, 7.14, 0.55], [4.73, 9.45, 3.94], [5.62, 6.23, 2.71], [2.48, 3.37, 6.33], [3.7, 5.18, 8.67], [6.61, 0.54, 3.77], [1.72, 3.18, 1.26], [3.13, 4.68, 3.2], [7.71, 8.14, 3.74], [10.49, 8.56, 1.8], [9.92, 9.78, 4.74], [0.48, 0.42, 2.37], [9.84, 8.83, 9.43], [10.13, 2.54, 0.05], [7.57, 3.08, 6.94], [3.28, 1.53, 4.03], [7.51, 5.29, 4.88]], "Ge": [[10.48, 4.1, 5.51], [6.89, 4.84, 9.51], [4.67, 2.6, 10.29], [1.98, 9.76, 4.61], [7.45, 10.35, 7.05], [8.46, 4.09, 2.03], [9.22, 1.82, 4.26], [7.47, 7.61, 8.36], [1.85, 10.24, 9.17], [4.59, 0.07, 8.02]], "O": [[0.56, 9.43, 5.51], [8.58, 10.35, 5.76], [0.62, 3.6, 10.48], [4.77, 7.89, 10.88], [4.73, 1.66, 8.82], [2.09, 8.91, 3.08], [8.14, 6.96, 5.01], [2.59, 9.11, 10.28], [7.89, 1.32, 7.62], [7.73, 3.58, 8.72], [6.59, 6.12, 8.35], [5.17, 4.24, 9.7], [6.85, 8.67, 7.17], [7.47, 0.87, 10.33], [9.42, 3.12, 3.15], [5.98, 10.16, 0.74], [2.61, 6.34, 3.78], [3.54, 9.53, 5.31], [2.59, 7.2, 1.15], [2.99, 1.74, 5.81], [8.49, 3.11, 0.6], [4.29, 5.69, 7.06], [0.35, 1.95, 1.44], [2.93, 6.47, 9.59], [6.25, 4.08, 6.04], [5.61, 6.04, 4.65], [9.16, 7.4, 8.53], [7.4, 0.86, 2.16], [5.5, 1.91, 0.68], [7.1, 8.26, 10.09], [4.48, 5.07, 2.02], [1.27, 4.7, 2.19], [9.49, 8.14, 0.25], [8.75, 4.28, 6.0], [7.39, 5.49, 0.09], [9.59, 5.43, 1.76], [2.78, 3.61, 8.19], [9.31, 8.86, 3.25], [9.99, 0.39, 3.62], [2.97, 10.44, 7.8], [0.93, 4.32, 6.49], [7.55, 1.74, 4.82], [1.81, 0.39, 3.7], [3.07, 3.02, 10.84], [5.33, 9.89, 9.16], [2.86, 2.84, 2.8], [6.56, 9.59, 4.06], [0.24, 10.07, 1.18], [10.4, 2.33, 5.46], [8.56, 10.21, 8.65], [7.05, 7.35, 2.15], [0.37, 7.14, 2.49], [3.69, 4.2, 5.05], [5.79, 0.09, 6.73], [4.46, 7.94, 2.88], [1.75, 0.91, 9.8], [4.76, 0.45, 3.59], [0.35, 9.53, 8.71], [9.89, 1.5, 9.52], [7.18, 4.71, 3.08], [10.59, 5.27, 4.23]], "Si": [[5.72, 9.11, 10.48], [2.83, 7.52, 2.72], [0.02, 5.61, 2.68], [6.64, 0.73, 0.76], [8.5, 0.88, 9.1], [3.16, 7.64, 10.67], [4.91, 5.04, 5.75]]}}, "density": {"method": "The volume that VASP's r²SCAN+rVV10 gave after the learned potential's quench.", "known_error": "It was 4% from the measured density (root mean square) in 45 oxide glasses and dense films.", "g_per_cm3": 4.0}, "thermal_conductivity": {"method": "Calculated by the harmonic theory of Allen and Feldman, in r²SCAN+rVV10 without spin, by our plane-wave PAW DFT code. That relaxed the cell's atoms again at its volume, to 0.003 eV/Å, and found its force constants by perturbation theory, at 500 eV and Γ. They were interpolated to 4×4×4 wavevectors, with the long-ranged forces of the Born charges. A mode's diffusivity sums its couplings to the others by the heat flux, and we gave that sum's delta function a Gaussian's standard deviation of 1.2 meV, which is four spacings of the lower half of the modes. The modes have Bose–Einstein statistics, and the structure is frozen at every temperature. Anharmonicity, the long free paths of sound waves, any electrons' heat and a film's interfaces are left out.", "known_error": "It usually reads low, and it failed its check on films. For about 55 bulk oxide glasses at room temperature, it gave a median 0.8 of the measured value, and 0.65 to 1.1 for eight in ten. About a quarter of those were measured as diffusivities, which we multiplied by our own heat capacities. For 19 oxide and nitride films the median was 0.8 too, but that range was 0.5 to 1.6, and it predicted the changes between one laboratory's films no better than assuming none. In–Zn and In–Ga–Zn oxides read 0.45 to 0.75, and no oxide of Hf or Zr could be checked. Other temperatures are nearly unchecked, and the cold values can be much lower still, as Si₃N₄'s was at 100 K.", "at_300_k_w_per_m_k": 0.638, "along_x_y_and_z_at_300_k_w_per_m_k": [0.698, 0.711, 0.506], "by_temperature_w_per_m_k": {"100 K": 0.384, "150 K": 0.493, "200 K": 0.56, "250 K": 0.606, "300 K": 0.638, "400 K": 0.68, "500 K": 0.704, "600 K": 0.719}}, "dielectric_response": {"method": "Perturbation theory in r²SCAN+rVV10 by our DFT code, on a shifted 2×2×2 mesh, with the ions' part from the harmonic modes at Γ. One soft mode can dominate that part in a cell.", "known_error": "These weren't themselves checked against measurements. In 356 oxide cells both constants were a median 2% above those of a method in VASP, whose static constant erred by about 25% against measured oxides. That one was 1.6 to 1.8 times too high for five of nine films with much La or Zr, and only 0.4 to 0.6 of the four highest measured constants, those of Nb₂O₅, SrTa₂O₆, LaLuO₃ and a bismuth borate.", "electronic_dielectric_constant": 2.92, "static_dielectric_constant": 7.83, "mean_born_charges_e": {"Ga": 2.83, "Ge": 3.33, "O": -1.76, "Si": 3.33}}, "run_times": ["r²SCAN+rVV10 relaxation, perturbation theory with a field and Allen–Feldman sums in our DFT code (96 atoms): 569 s on 16 vCPUs (AMD EPYC)."]}